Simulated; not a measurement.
{"formula": "Ca3MgCu", "space_group": "P2_1/m", "property": "plasma frequency and Fermi velocity", "method": {"name": "r²SCAN", "program": "The DFT code and BoltzTraP2 26.3.1", "known_error": "In our tests on 28 metals, its plasma frequencies missed the measured ones by 13% in the median and were mostly too high, most of all in the magnets Fe and FeSn, at 1.7 and 2.6 times the measured."}, "notes": ["BoltzTraP2 interpolated the bands from 3818 irreducible k-points. The sums over the Fermi surface are at 300 K, without spin–orbit coupling. The plasma frequency is Drude's, unscreened. All electrons are taken to have one mean free path λ, which isn't calculated. Correlations that make electrons heavier are left out."], "structure": {"cell": {"a": 8.784, "b": 4.236, "c": 9.01, "beta": 111.4}, "sites": [["Ca", "2e", 0.0485, 0.25, 0.2266], ["Ca", "2e", 0.3153, 0.25, 0.9133], ["Ca", "2e", 0.6789, 0.25, 0.4226], ["Mg", "2e", 0.6503, 0.25, 0.792], ["Cu", "2e", 0.0506, 0.25, 0.5686]], "relaxed_in": "r²SCAN", "starting_structure": "a calculated one from the Alexandria database"}, "values": {"plasma_frequency_eV": 3.62, "rms_fermi_velocity_1e5_m_per_s": 4.43, "resistivity_times_mean_free_path_1e-16_ohm_m2": 17.9, "lowest_plasma_frequency_eV": 3.0, "highest_plasma_frequency_eV": 4.15, "resistivity_times_mean_free_path_along_best_axis_1e-16_ohm_m2": 14.6, "resistivity_times_mean_free_path_along_worst_axis_1e-16_ohm_m2": 24.3}, "ground_state": {"method": "r²SCAN", "program": "dft", "energy_above_hull_meV_per_atom": 63, "magnetic_order": "none"}, "notes_on_the_results": {"notes": ["The plasma frequency is 4.15 eV along b, 3.62 at 2° from [10−1] and 3.00 along [101], with a root mean square of 3.62. On their own k-mesh, these sums have 0.80 states per eV and atom at the Fermi level.", "The resistivity times λ is 14.6 × 10⁻¹⁶ Ω m² along b, 17.4 along [10−1] and 24.3 at 2° from [101], with a harmonic mean of 17.9."]}, "run_times": {"this_property": ["r²SCAN single point with band energies, 11 runs (10 atoms, 144 k-points): from 12 s (bands at 72 k-points) to 41 s (bands at 1,411 k-points) on 16 vCPUs (AMD EPYC), summing to 4.7 min.", "BoltzTraP2, band interpolation and Boltzmann transport, 4 runs (10 atoms, 8 bands): from 4 s (192 irreducible k-points) to 13 s (1,411 irreducible k-points) on 4 vCPUs (AMD EPYC), summing to 27 s.", "BoltzTraP2, band interpolation and Boltzmann transport (10 atoms, 8 bands, 3,818 irreducible k-points): 39 s on 32 vCPUs (Intel Xeon).", "Together these used 98 vCPU-minutes."]}}